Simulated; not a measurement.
{"material": "amorphous C₆₄H₃₆ at 2.627 g/cm³", "family": "covalent amorphous films", "design": {"base": "C", "second": "H", "second_percent": 36, "third": null, "third_percent": 0, "fourth": null, "fourth_percent": 0, "packing": 100}, "nominal_atomic_percent": {"C": 64.0, "H": 36.0}, "method": "One cell of this glass, which learned potentials quenched from the melt and DFT then relaxed. One cell's values scatter about the glass's. Springs hindered gas molecules from forming while it was hot, and where there is Si they also hinder any O from bonding to C or H. The density is an input. So fast a quench leaves far more dangling bonds than a real film has, and the composition may really crystallise or unmix. VASP then calculated the cells in r²SCAN+rVV10 at one k-point, without spin. A cell counts as relaxed if no force is over 0.15 eV/Å. A learned potential proposes how the ions follow a strain or a field, and directions in which it slides are pinned. That can leave one cell's modulus a fifth too high. The moduli are Voigt's averages, an upper bound. Neighbours are counted within 0.4 Å of the sum of their covalent radii but not across four-membered rings, and their means are over the atoms other than hydrogen. The mean bond length averages each kind of bond's median, and leaves out bonds to hydrogen. The formation energy is from the elements' crystals and molecules, whose runs had their own cutoff and k-meshes, with no correction. The electrons' responses are plain r²SCAN's. The spectrum is of independent electrons on a finer mesh, with the empty bands raised by HSE06's shift. The index is at 633 nm, from ε∞ in a finite field, with that spectrum's dispersion. A defect's absorption can pull a cell's index below √ε∞.", "check_against_measurements": {"summary": "Against measurements on deposited films, at their measured densities, this method's mean error, and its root-mean-square error in a change, were: Young's modulus 15% high and 31% (9 cases, and 4 with no value); index 31% high and 76% (10 cases, and 7 with no value); dielectric constant κ 4% low and 23% (13 cases, and 1 with no value). Over amorphous materials of all sorts, they were 1% high and 2% for 50 bond lengths, and 1% high and 13% for 53 coordination numbers. The index did no better than predicting no change. No formation energy or thermal conductivity was compared.", "properties": {"Young's modulus": {"bar": "missed, with an error in a change of 31%, against a bar of 22% and 143% for predicting no change", "least_change_taken_as_resolved": "37%"}, "dielectric constant κ": {"bar": "missed, with an error in a change of 23%, against a bar of 15% and 40% for predicting no change", "least_change_taken_as_resolved": "27%"}, "mean bond length": {"bar": "missed, with an error in a change of 2.7% among films, against a bar of 2% and 22% for predicting no change", "least_change_taken_as_resolved": "4%"}, "mean coordination number": {"bar": "missed, with an error in a change of 13% (15% among films), against a bar of 10% and 69% for predicting no change", "least_change_taken_as_resolved": "17%"}}, "failed": {"refractive index": "an error in a change of 76%, against a bar of 3.5% and 18% for predicting no change"}}, "atoms_in_the_cell": {"C": 85, "H": 48}, "density_g_per_cm3": 2.627, "youngs_modulus_gpa": 447.741, "mean_coordination": 3.765, "mean_bond_length_angstrom": 1.495, "formation_energy_ev_per_atom": 0.318, "pressure_gpa": 30.053, "bulk_modulus_gpa": 286.042, "shear_modulus_gpa": 180.669, "failures": [], "structure_from_the_learned_potential": {"cubic_cell_side_angstrom": 8.776, "positions_angstrom": {"C": [[7.241, 5.638, 2.639], [1.799, 7.387, 1.278], [2.086, 6.174, 4.935], [7.117, 4.77, 5.547], [1.325, 0.925, 0.541], [1.131, 0.316, 2.909], [4.144, 6.267, 4.175], [8.138, 1.588, 3.983], [6.539, 3.361, 3.178], [8.48, 7.172, 4.103], [0.475, 3.608, 5.783], [4.987, 7.098, 7.245], [5.996, 6.322, 2.84], [3.761, 5.076, 6.353], [0.357, 2.156, 6.37], [0.069, 7.189, 5.586], [7.046, 5.366, 6.898], [8.351, 5.974, 3.287], [4.42, 2.386, 0.715], [0.866, 2.603, 2.195], [7.184, 4.251, 2.145], [8.479, 1.077, 5.405], [3.065, 6.141, 8.39], [6.8, 2.511, 0.318], [8.673, 3.703, 2.718], [8.362, 5.253, 7.634], [1.203, 5.229, 0.921], [3.345, 5.684, 5.096], [5.855, 4.863, 4.907], [4.274, 8.226, 2.641], [3.437, 0.758, 4.618], [5.915, 2.37, 6.334], [2.74, 2.709, 5.865], [5.697, 1.128, 4.106], [3.42, 0.316, 1.651], [1.877, 4.239, 7.575], [1.79, 5.193, 2.283], [3.56, 1.841, 1.85], [5.248, 2.344, 4.937], [0.422, 2.068, 0.876], [7.09, 7.228, 8.474], [4.907, 3.762, 1.009], [1.865, 0.058, 1.668], [0.655, 8.623, 5.364], [8.507, 6.617, 8.392], [2.856, 4.162, 2.335], [0.546, 1.48, 3.098], [4.0, 4.611, 1.513], [5.806, 7.175, 0.651], [2.255, 6.572, 2.489], [6.883, 0.795, 3.495], [3.066, 8.645, 5.786], [0.749, 4.832, 6.713], [5.529, 1.062, 6.918], [7.811, 1.757, 1.111], [7.23, 8.707, 8.527], [6.418, 3.907, 0.839], [4.615, 0.181, 3.942], [0.946, 8.105, 3.932], [2.358, 2.856, 1.858], [7.822, 3.086, 3.88], [5.571, 6.182, 4.268], [2.186, 5.121, 8.647], [0.597, 4.936, 3.161], [5.741, 7.675, 2.116], [8.004, 3.876, 5.101], [5.002, 8.054, 8.499], [3.463, 7.07, 3.195], [3.119, 3.824, 6.825], [2.006, 7.101, 3.847], [1.766, 0.226, 6.288], [5.472, 3.683, 4.123], [4.022, 6.012, 7.357], [5.855, 0.51, 8.259], [6.752, 8.755, 2.319], [5.629, 1.596, 0.49], [1.721, 3.299, 4.942], [7.629, 0.276, 1.163], [3.675, 8.478, 0.22], [3.798, 2.057, 5.113], [0.553, 6.584, 0.865], [1.77, 1.698, 6.6], [1.136, 6.188, 6.007], [6.46, 6.763, 7.16], [2.848, 7.303, 0.276]], "H": [[3.209, 4.099, 3.349], [8.572, 8.573, 1.343], [3.794, 3.453, 7.583], [6.158, 2.523, 2.62], [0.473, 4.449, 0.836], [5.289, 5.671, 2.366], [0.21, 7.317, 7.72], [5.071, 4.86, 5.784], [7.569, 2.072, 2.095], [4.568, 3.873, 3.594], [2.57, 0.822, 3.957], [7.588, 7.764, 4.014], [4.458, 1.19, 6.978], [6.756, 7.472, 6.402], [4.104, 5.67, 1.511], [4.919, 8.137, 4.587], [7.549, 0.756, 5.858], [7.985, 0.317, 7.845], [0.49, 2.829, 0.119], [1.421, 3.354, 7.976], [5.714, 0.311, 6.157], [4.119, 2.016, 2.765], [5.408, 6.176, 0.601], [4.798, 7.606, 6.322], [2.19, 4.115, 4.472], [3.769, 2.388, 8.618], [3.737, 0.025, 6.583], [3.328, 0.429, 8.264], [1.677, 6.667, 6.834], [2.068, 1.809, 7.615], [6.044, 6.944, 4.883], [2.199, 1.37, 0.123], [8.558, 2.156, 7.286], [1.491, 2.539, 4.209], [1.624, 8.46, 7.222], [8.637, 6.696, 1.669], [6.637, 4.675, 0.128], [7.104, 2.583, 8.061], [8.02, 7.173, 6.224], [5.781, 1.097, 1.478], [6.319, 4.7, 7.372], [5.502, 3.186, 6.917], [6.965, 2.54, 6.252], [8.251, 4.445, 8.339], [0.949, 4.869, 4.165], [3.163, 7.619, 5.529], [2.28, 3.072, 0.798], [0.899, 0.299, 8.553]]}}, "structure_relaxed_by_dft": {"cubic_cell_side_angstrom": 8.776, "positions_angstrom": {"C": [[7.248, 5.628, 2.636], [1.784, 7.389, 1.277], [2.098, 6.164, 4.932], [7.137, 4.772, 5.541], [1.323, 0.925, 0.534], [1.123, 0.31, 2.901], [4.177, 6.297, 4.193], [8.142, 1.584, 3.988], [6.535, 3.363, 3.181], [8.494, 7.164, 4.097], [0.475, 3.606, 5.791], [4.97, 7.112, 7.238], [6.007, 6.325, 2.834], [3.715, 5.102, 6.379], [0.356, 2.155, 6.372], [0.082, 7.174, 5.582], [7.058, 5.377, 6.882], [8.353, 5.958, 3.287], [4.409, 2.387, 0.709], [0.863, 2.595, 2.183], [7.187, 4.24, 2.14], [8.473, 1.068, 5.41], [3.096, 6.091, 8.455], [6.799, 2.509, 0.317], [8.67, 3.697, 2.716], [8.356, 5.253, 7.636], [1.168, 5.237, 0.92], [3.383, 5.693, 5.095], [5.854, 4.862, 4.91], [4.272, 8.24, 2.648], [3.433, 0.753, 4.612], [5.907, 2.389, 6.348], [2.737, 2.708, 5.859], [5.702, 1.12, 4.118], [3.42, 0.312, 1.647], [1.869, 4.223, 7.583], [1.782, 5.191, 2.269], [3.557, 1.843, 1.835], [5.264, 2.361, 4.952], [0.423, 2.066, 0.867], [7.078, 7.226, 8.469], [4.914, 3.764, 1.003], [1.862, 0.055, 1.665], [0.655, 8.616, 5.369], [8.491, 6.618, 8.396], [2.856, 4.164, 2.32], [0.543, 1.468, 3.091], [4.0, 4.604, 1.503], [5.806, 7.17, 0.642], [2.26, 6.566, 2.473], [6.889, 0.792, 3.493], [3.064, 8.634, 5.778], [0.747, 4.829, 6.724], [5.511, 1.08, 6.928], [7.81, 1.752, 1.102], [7.223, 8.706, 8.52], [6.421, 3.907, 0.833], [4.614, 0.184, 3.942], [0.944, 8.095, 3.928], [2.352, 2.858, 1.851], [7.822, 3.085, 3.881], [5.606, 6.194, 4.264], [2.177, 5.094, 8.671], [0.604, 4.927, 3.15], [5.745, 7.667, 2.111], [8.02, 3.886, 5.092], [4.993, 8.051, 8.487], [3.457, 7.099, 3.215], [3.096, 3.819, 6.836], [2.045, 7.123, 3.847], [1.77, 0.23, 6.285], [5.471, 3.676, 4.13], [4.022, 6.003, 7.38], [5.845, 0.514, 8.257], [6.774, 8.729, 2.329], [5.625, 1.594, 0.496], [1.728, 3.316, 4.946], [7.635, 0.275, 1.154], [3.672, 8.46, 0.226], [3.804, 2.053, 5.1], [0.541, 6.604, 0.865], [1.779, 1.694, 6.596], [1.146, 6.181, 6.02], [6.454, 6.777, 7.147], [2.853, 7.276, 0.301]], "H": [[3.212, 4.113, 3.337], [8.588, 8.576, 1.299], [3.787, 3.44, 7.572], [6.161, 2.506, 2.646], [0.433, 4.464, 0.837], [5.297, 5.673, 2.378], [0.189, 7.304, 7.706], [5.168, 4.862, 5.786], [7.586, 2.071, 2.081], [4.555, 3.86, 3.612], [2.569, 0.828, 3.955], [7.595, 7.752, 4.018], [4.434, 1.206, 6.983], [6.746, 7.502, 6.399], [4.135, 5.66, 1.561], [4.903, 8.136, 4.59], [7.539, 0.755, 5.862], [7.985, 0.308, 7.835], [0.492, 2.829, 0.111], [1.411, 3.335, 7.971], [5.689, 0.335, 6.155], [4.11, 2.008, 2.754], [5.403, 6.17, 0.592], [4.773, 7.603, 6.307], [2.212, 4.155, 4.516], [3.768, 2.379, 8.603], [3.749, 0.023, 6.565], [3.28, 0.388, 8.268], [1.673, 6.66, 6.856], [2.084, 1.81, 7.61], [6.113, 6.943, 4.871], [2.197, 1.373, 0.121], [8.569, 2.139, 7.3], [1.496, 2.595, 4.178], [1.621, 8.466, 7.225], [8.633, 6.731, 1.668], [6.644, 4.671, 0.115], [7.091, 2.595, 8.055], [8.029, 7.149, 6.215], [5.756, 1.127, 1.476], [6.319, 4.725, 7.363], [5.492, 3.211, 6.925], [6.963, 2.546, 6.284], [8.219, 4.444, 8.339], [0.981, 4.88, 4.15], [3.127, 7.601, 5.548], [2.269, 3.086, 0.796], [0.9, 0.298, 8.543]]}}, "run_times": ["melt and quenches on learned NEPs in LAMMPS, and an anneal on PET-MAD-S 1.6, 6 runs (133 to 134 atoms): 6,106 to 14,783 s each on 4 vCPUs (AMD EPYC, Intel Xeon).", "r²SCAN+rVV10 relaxation in VASP, 6 runs (133 to 134 atoms): 438 to 1,426 s each on 16 vCPUs (AMD EPYC).", "r²SCAN response to a field in VASP, with no result: 3,350 s on 16 vCPUs (AMD EPYC).", "r²SCAN+rVV10 elastic constants in VASP, 6 runs (133 to 134 atoms): 497 to 913 s each on 16 vCPUs (AMD EPYC, Intel Xeon).", "HSE06 levels in VASP, 4 runs (133 to 134 atoms): 68 to 508 s each on 16 vCPUs (AMD EPYC, Intel Xeon).", "r²SCAN optical spectrum in VASP, 4 runs (133 to 134 atoms): 348 to 500 s each on 16 vCPUs (AMD EPYC).", "r²SCAN response to a field in VASP, 3 runs (133 to 134 atoms): 622 to 1,525 s each on 16 vCPUs (AMD EPYC).", "r²SCAN+rVV10 force constants in VASP, 3 runs (133 to 134 atoms): 327 to 660 s each on 16 vCPUs (AMD EPYC, Intel Xeon)."]}